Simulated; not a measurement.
{"material": "amorphous Al₄₇Lu₂₄Hf₁₇Sc₁₂ oxide", "family": "amorphous high-κ oxides", "design": {"base": "Al", "second": "Hf", "second_percent": 17, "third": "Lu", "third_percent": 24, "fourth": "Sc", "fourth_percent": 12, "nitrogen": 0}, "nominal_atomic_percent": {"Al": 18.18, "Hf": 6.58, "Lu": 9.28, "O": 61.32, "Sc": 4.64}, "method": "One cell of this glass, which learned potentials quenched from the melt and DFT then relaxed. One cell's values scatter about the glass's. Springs kept the hot anions from pairing. So fast a quench leaves more disorder than a real glass has, and the composition may really crystallise or unmix. VASP then calculated the cells in r²SCAN+rVV10 at one k-point, without spin. A cell counts as relaxed if no force is over 0.15 eV/Å. A learned potential proposes how the ions follow a strain or a field, and directions in which it slides are pinned. That can leave one cell's modulus a fifth too high. The moduli are Voigt's averages, an upper bound. Neighbours are counted within 1.32 times the cation's usual distance to its three nearest anions, and their means are over the cations. The mean bond length averages each kind of bond's median. The formation energy is from the elements' crystals and molecules, whose runs had their own cutoff and k-meshes, with no correction. The electrons' responses are plain r²SCAN's. The spectrum is of independent electrons on a finer mesh, with the empty bands raised by HSE06's shift. Tauc's line is fitted where α is 30,000 to 200,000 per cm, and no gap is given where it ends well below the cells' lowest transitions. The index is at 633 nm, from ε∞ in a finite field, with that spectrum's dispersion.", "check_against_measurements": {"summary": "Against measurements on dense films and bulk glasses of oxides and oxynitrides, this method's mean error, and its root-mean-square error in a change, were: density 1% low and 5% (45 cases); Young's modulus 18% low and 21% (29 cases); index 1% high and 3% (34 cases); dielectric constant κ 3% low and 37% (76 cases); Tauc gap 13% low and 23% (31 cases, and 1 with no value). Over amorphous materials of all sorts, they were 1% high and 2% for 50 bond lengths, and 1% high and 13% for 53 coordination numbers. No formation energy or thermal conductivity was compared.", "properties": {"density": {"bar": "met", "least_change_taken_as_resolved": "12%"}, "Young's modulus": {"bar": "missed, with an error in a change of 21% (23% among films), against a bar of 11% and 64% for predicting no change", "least_change_taken_as_resolved": "26%"}, "refractive index": {"bar": "missed, with an error in a change of 4.1% among films, against a bar of 3.5% and 19% for predicting no change", "least_change_taken_as_resolved": "7%"}, "dielectric constant κ": {"bar": "missed, with an error in a change of 37% (45% among films), against a bar of 15% and 90% for predicting no change", "least_change_taken_as_resolved": "57%"}, "Tauc gap": {"bar": "missed, with an error in a change of 23%, against a bar of 9% and 39% for predicting no change", "least_change_taken_as_resolved": "26%"}, "mean bond length": {"bar": "missed, with an error in a change of 2.7% among films, against a bar of 2% and 22% for predicting no change", "least_change_taken_as_resolved": "4%"}, "mean coordination number": {"bar": "missed, with an error in a change of 13% (15% among films), against a bar of 10% and 69% for predicting no change", "least_change_taken_as_resolved": "17%"}}}, "atoms_in_the_cell": {"Al": 19, "Hf": 7, "Lu": 9, "O": 62, "Sc": 4}, "density_g_per_cm3": 6.327, "youngs_modulus_gpa": 156.039, "mean_coordination": 5.487, "mean_bond_length_angstrom": 2.016, "formation_energy_ev_per_atom": -3.518, "bulk_modulus_gpa": 119.394, "shear_modulus_gpa": 60.849, "failures": [], "structure_from_the_learned_potential": {"cubic_cell_side_angstrom": 10.56, "positions_angstrom": {"Al": [[10.059, 3.802, 2.38], [4.391, 0.897, 3.599], [2.228, 1.975, 8.156], [5.266, 9.379, 9.998], [4.364, 3.377, 8.28], [5.034, 5.137, 5.872], [1.493, 9.708, 7.689], [6.8, 7.788, 5.142], [4.678, 3.914, 3.453], [2.697, 0.213, 10.483], [3.641, 9.419, 5.033], [7.618, 0.587, 9.26], [0.096, 7.178, 8.907], [7.151, 8.115, 1.764], [8.974, 9.272, 6.922], [9.493, 2.408, 10.259], [2.751, 7.589, 10.242], [10.077, 6.938, 1.077], [5.1, 7.799, 7.144]], "Hf": [[10.186, 3.058, 7.252], [1.937, 3.141, 4.969], [9.845, 10.489, 1.483], [2.011, 2.231, 1.896], [7.196, 3.763, 8.649], [5.752, 2.087, 0.809], [7.863, 2.666, 4.988]], "Lu": [[7.57, 7.534, 8.98], [2.084, 7.075, 6.322], [7.229, 5.428, 3.204], [1.934, 5.615, 1.995], [5.514, 0.451, 6.94], [1.144, 4.532, 9.666], [5.22, 5.424, 0.279], [1.813, 8.885, 2.536], [9.453, 5.937, 6.32]], "O": [[4.066, 0.632, 5.303], [8.844, 1.206, 3.701], [3.069, 7.463, 1.537], [8.576, 7.079, 2.137], [6.892, 5.557, 9.506], [7.829, 9.776, 8.156], [1.243, 6.582, 10.483], [5.566, 4.174, 7.287], [3.943, 6.509, 9.643], [3.607, 2.473, 3.231], [6.66, 1.12, 5.221], [1.14, 3.879, 3.16], [3.659, 1.512, 0.638], [2.624, 9.186, 6.476], [1.538, 8.19, 8.6], [0.052, 8.815, 0.915], [3.555, 9.272, 10.45], [3.879, 5.332, 2.775], [3.642, 4.199, 5.153], [10.254, 5.036, 1.165], [4.073, 6.438, 6.756], [2.289, 3.84, 0.766], [6.765, 7.207, 6.944], [9.322, 7.055, 10.035], [6.148, 3.889, 4.551], [6.408, 8.527, 3.409], [5.846, 1.002, 2.597], [9.393, 7.693, 7.626], [8.083, 9.725, 1.897], [2.942, 7.815, 4.363], [0.513, 5.724, 7.93], [10.538, 9.687, 3.459], [8.247, 9.153, 5.278], [1.4, 1.96, 6.572], [8.2, 6.61, 4.719], [1.31, 1.507, 3.872], [5.151, 9.102, 8.291], [8.731, 3.894, 3.494], [6.507, 8.373, 0.106], [9.194, 0.634, 10.147], [0.591, 2.435, 9.064], [6.074, 0.379, 10.174], [9.238, 3.751, 9.042], [5.283, 3.438, 9.783], [6.051, 6.605, 1.835], [4.026, 1.702, 7.878], [9.288, 1.714, 6.177], [5.269, 8.887, 5.707], [0.414, 4.209, 5.787], [7.031, 1.77, 8.059], [2.672, 3.748, 8.372], [5.651, 6.349, 4.633], [0.248, 7.138, 5.302], [3.595, 9.933, 3.229], [1.492, 0.333, 1.225], [10.313, 2.336, 1.34], [2.031, 0.334, 8.865], [5.759, 3.787, 1.936], [0.012, 10.005, 6.77], [8.313, 4.018, 6.674], [0.541, 7.062, 2.653], [7.628, 2.582, 0.002]], "Sc": [[4.519, 7.248, 3.109], [10.442, 0.555, 4.901], [9.657, 7.825, 3.862], [7.295, 10.446, 3.697]]}}, "structure_relaxed_by_dft": {"cubic_cell_side_angstrom": 10.577, "positions_angstrom": {"Al": [[10.081, 3.809, 2.382], [4.398, 0.908, 3.601], [2.23, 1.989, 8.178], [5.274, 9.388, 10.013], [4.349, 3.406, 8.292], [5.038, 5.147, 5.884], [1.504, 9.747, 7.693], [6.806, 7.802, 5.17], [4.678, 3.912, 3.464], [2.704, 0.227, 10.507], [3.65, 9.44, 5.035], [7.621, 0.565, 9.282], [0.126, 7.209, 8.919], [7.159, 8.135, 1.77], [8.99, 9.285, 6.941], [9.485, 2.398, 10.28], [2.787, 7.622, 10.249], [10.084, 6.954, 1.089], [5.094, 7.81, 7.183]], "Hf": [[10.196, 3.009, 7.252], [1.941, 3.134, 4.972], [9.856, 10.51, 1.502], [2.013, 2.24, 1.894], [7.208, 3.755, 8.655], [5.754, 2.094, 0.806], [7.879, 2.663, 4.975]], "Lu": [[7.598, 7.523, 9.004], [2.08, 7.086, 6.338], [7.235, 5.442, 3.202], [1.943, 5.622, 1.985], [5.525, 0.451, 6.955], [1.041, 4.532, 9.692], [5.223, 5.44, 0.264], [1.822, 8.902, 2.539], [9.48, 5.917, 6.334]], "O": [[4.083, 0.636, 5.304], [8.858, 1.191, 3.675], [3.097, 7.466, 1.527], [8.58, 7.084, 2.135], [6.93, 5.543, 9.541], [7.849, 9.775, 8.184], [1.29, 6.595, 10.481], [5.575, 4.19, 7.305], [4.056, 6.648, 9.612], [3.593, 2.48, 3.253], [6.682, 1.119, 5.221], [1.142, 3.883, 3.169], [3.665, 1.523, 0.658], [2.62, 9.223, 6.47], [1.553, 8.235, 8.618], [0.04, 8.825, 0.927], [3.563, 9.306, 10.482], [3.882, 5.34, 2.81], [3.64, 4.203, 5.176], [10.278, 5.046, 1.164], [4.079, 6.449, 6.755], [2.281, 3.849, 0.752], [6.766, 7.224, 6.973], [9.374, 7.04, 10.045], [6.155, 3.883, 4.559], [6.431, 8.535, 3.425], [5.852, 1.016, 2.597], [9.42, 7.703, 7.638], [8.1, 9.726, 1.912], [2.937, 7.84, 4.36], [0.544, 5.766, 7.931], [10.55, 9.69, 3.468], [8.251, 9.165, 5.304], [1.408, 1.959, 6.583], [8.208, 6.627, 4.74], [1.299, 1.508, 3.868], [5.148, 9.146, 8.299], [8.748, 3.894, 3.49], [6.538, 8.4, 0.106], [9.183, 0.63, 10.186], [0.574, 2.399, 9.06], [6.078, 0.381, 10.198], [9.266, 3.748, 9.056], [5.283, 3.436, 9.791], [6.05, 6.632, 1.832], [4.028, 1.731, 7.883], [9.291, 1.691, 6.15], [5.271, 8.885, 5.716], [0.399, 4.185, 5.797], [7.058, 1.763, 8.082], [2.652, 3.759, 8.425], [5.667, 6.353, 4.646], [0.25, 7.13, 5.291], [3.612, 9.955, 3.228], [1.487, 0.336, 1.228], [10.332, 2.347, 1.334], [2.051, 0.344, 8.882], [5.747, 3.798, 1.937], [0.01, 10.025, 6.784], [8.33, 3.996, 6.688], [0.539, 7.071, 2.651], [7.633, 2.596, 10.575]], "Sc": [[4.526, 7.253, 3.125], [10.46, 0.539, 4.897], [9.667, 7.832, 3.869], [7.293, 10.456, 3.702]]}}, "run_times": ["melt and quench on the learned potential PET-MAD-S 1.6 (with VASP's single points, to correct its pressure), 6 runs (98 to 101 atoms): 8,162 to 8,562 s each on 4 vCPUs (AMD EPYC).", "r²SCAN+rVV10 relaxation in VASP, 6 runs (98 to 101 atoms): 876 to 6,736 s each on 16 vCPUs (AMD EPYC, Intel Xeon).", "r²SCAN response to a field in VASP, 4 runs (98 to 101 atoms): 1,085 to 3,129 s each on 16 vCPUs (AMD EPYC).", "r²SCAN+rVV10 force constants in VASP, 4 runs (98 to 101 atoms): 972 to 1,350 s each on 16 vCPUs (AMD EPYC, Intel Xeon).", "r²SCAN+rVV10 elastic constants in VASP, 6 runs (98 to 101 atoms): 835 to 2,836 s each on 16 vCPUs (AMD EPYC, Intel Xeon).", "HSE06 levels in VASP, 4 runs (98 to 101 atoms): 202 to 469 s each on 16 vCPUs (AMD EPYC, Intel Xeon).", "r²SCAN optical spectrum in VASP, 4 runs (98 to 101 atoms): 881 to 1,321 s each on 16 vCPUs (AMD EPYC, Intel Xeon)."]}